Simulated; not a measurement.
{"formula": "OsP4", "space_group": "P-1", "property": "refractive index and optical absorption", "method": {"name": "r²SCAN by independent particles, moved to HSE06's gap, without excitons, local fields, phonons or spin–orbit coupling", "program": "dft", "known_error": "In our tests on 54 crystals with direct gaps over 1.2 eV, it missed the refractive index measured below the gap by 3% on average, while Abbe numbers were about a quarter too high, and absorption near the edge was often only half the measured."}, "notes": ["If p, d or f levels of Os form a band edge, spin–orbit coupling mixes them, which can brighten a weak or forbidden transition, though not one that parity forbids, and can shrink the spread between polarisations.", "The onsets share the error of HSE06's gap. In our tests on 13 compounds of Ru, Rh or Os without moments, to which it gave under 2.3 eV, HSE06's gap was always wider than the measured one, by 0.35 eV on average.", "The remaining notes are on the crystal's structure and ground state.", "The gap in r²SCAN is typically 20 to 30% too narrow, by our tests."], "caution": "Some of these results are doubtful; see the notes after them.", "structure": {"cell": {"a": 4.735, "b": 7.177, "c": 7.567, "alpha": 111.22, "beta": 90.36, "gamma": 100.45}, "sites": [["Os", "1a", 0, 0, 0], ["Os", "2i", 0.0594, 0.6281, 0.3284], ["P", "2i", 0.1788, 0.1615, 0.7849], ["P", "2i", 0.2057, 0.7037, 0.8767], ["P", "2i", 0.2724, 0.4271, 0.4509], ["P", "2i", 0.3412, 0.9138, 0.5611], ["P", "2i", 0.3915, 0.1701, 0.2311], ["P", "2i", 0.4008, 0.6334, 0.1007]], "relaxed_in": "r²SCAN", "starting_structure": "a calculated one from the Materials Project"}, "values": {"refractive_index_at_long_wavelengths": 3.65, "electronic_permittivity": 13.4, "refractive_index_at_589_nm": 4.14, "refractive_index_at_589_nm_by_polarisation": {"at 22° from b": 4.05, "at 26° from a": 4.1, "at 6° from c": 4.27}, "birefringence_at_long_wavelengths": 0.124, "birefringence_at_589_nm": 0.215, "abbe_number": null, "onset_of_direct_absorption_at_1_per_μm_eV": 2.3, "onset_above_band_gap_eV": 0.3, "onset_of_direct_absorption_at_10_per_μm_eV": 2.56, "direct_absorption_at_589_nm_per_μm": 0, "efficiency_of_an_ideal_solar_cell_0.5_μm_thick_by_direct_absorption_percent": 14.3}, "ground_state": {"method": "r²SCAN", "program": "dft", "energy_above_hull_meV_per_atom": 0, "magnetic_order": "none"}, "notes_on_the_results": {"notes": ["Every transition is moved up by 0.57 eV, which makes the least direct gap 2.22 eV, as in HSE06. The band gap in HSE06 is 1.99 eV, and without phonons nothing is absorbed between the two.", "The transition across r²SCAN's least direct gap, at Γ, is weak: its Kane energy 2|p|²/m is 0.21 eV, as a mean over polarisations. The first transition at that point whose mean Kane energy is 1 eV or more lies 0.44 eV higher.", "Some polarisation reaches 1 per μm at 2.25 eV, and at 2.43 eV all of them do, a spread of 0.17 eV. The first polarisation lies at 46° from b and the last at 22° from a, 88° apart.", "Up to 9 eV, the mean ε₂, smoothed, has a peak of 22 at 5.1 eV.", "The mean index rises by 0.6455 from 656 to 486 nm, for an Abbe number of 4.9, which doesn't count, since the crystal absorbs at or near those wavelengths.", "Sunlight (AM1.5G) offers 14.7 mA/cm² above the band gap of 1.99 eV, of which a film 500 nm thick on a mirror, with no reflection at its front, absorbs 9.2 by direct transitions. With only the radiative loss of a perfect absorber with that gap, a film's efficiency would be 14.3%.", "Spin–orbit coupling, which is left out, narrows the least direct gap by 0.12 eV, and may move the onsets by as much. The absorption at 589 nm could then be much stronger."]}, "run_times": {"this_property": ["HSE06 single point with band energies (15 atoms, 72 k-points, bands at 12 k-points): 41 s on 16 vCPUs (AMD EPYC).", "r²SCAN single point with independent-particle optics, 2 runs (15 atoms, 80 k-points): 37 s (1 k-point for the optics, 38 empty bands) and 15 min (64 empty bands) on 4 vCPUs (AMD EPYC).", "Together these used 74 vCPU-minutes."]}}